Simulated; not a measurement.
{"formula": "MgZnO2", "space_group": "R-3m", "property": "point defect", "of": {"defect": "interstitial H"}, "method": {"name": "DD-RSH-CAM supercell at one k-point, with the atoms held where r²SCAN left them after a search in PBEsol, and corrected for its size", "program": "VASP 6.6.1, with our DFT code for the band gap and the permittivities, and pydefect 0.10.1 for the correction", "known_error": "Hydrogen's levels were 0.13 eV from measured ones on average in eight semiconductors, though in wide gaps it came out deep where a shallow state is also seen."}, "notes": ["Charges from +1 to −1 were calculated, in a supercell of 80 atoms whose images lie 9.9 Å apart. There, at one mean-value k-point, away from Γ, VASP relaxed ten defect structures with PBEsol, and then, with r²SCAN, the best at each charge that the defect held. A relaxation stops, often at its first step in the second functional, once it is predicted to gain under 4 meV more in the first or 8 meV in the second, and that gain is counted. One that runs out of steps may have up to 50 meV left. The size correction (after Kumagai and Oba) uses a static permittivity of 14.0 to 16.5 by axis.", "VASP then ran DD-RSH-CAM on four of the defect's structures and on the perfect cell, with the atoms held. Those are the states that were stable in r²SCAN or might become so, and the hybrid hasn't tested any other charge. The valence-band top is the perfect cell's highest level, moved by r²SCAN's step from its k-point to the true top, and the gap of 6.0 eV is DD-RSH-CAM's by our DFT code. DD-RSH-CAM's share of exact exchange falls from 100% at short range to 27% at long range, which is the inverse of the crystal's electronic permittivity, and is half way between at 0.3 Å.", "Only its likeliest places were calculated, so a lower one may have been missed. Only the nearest neighbours are listed, so longer bonds may be left out.", "In our tests on nine oxides of Zn, Cd or main-group metals, DD-RSH-CAM's gap was always wider than the measured one, by 0.7 eV on average. So this gap may be too wide, and levels may lie nearer one edge or both than is given.", "The remaining notes are on the crystal's structure and ground state.", "The gap in r²SCAN is typically 20 to 30% too narrow, by our tests."], "structure": {"cell": {"a": 3.001, "c": 14.626}, "sites": [["Mg", "3a", 0, 0, 0], ["Zn", "3b", 0, 0, 0.5], ["O", "6c", 0, 0, 0.2523]], "relaxed_in": "r²SCAN", "starting_structure": "a calculated one from the Alexandria database"}, "values": {"host_band_gap_eV": 6.05, "stable_charges": [1, -1], "transition_levels": [{"charges": "+1/-1", "above_valence_band_eV": 5.43, "below_conduction_band_eV": 0.62}]}, "ground_state": {"method": "r²SCAN", "program": "our DFT code", "energy_above_hull_meV_per_atom": 50, "magnetic_order": "none"}, "notes_on_the_results": {"notes": ["As the Fermi level rises through the gap, the defect's charge goes from +1 to −1. (+1/−1) lies 5.43 eV above the valence-band top and 0.62 eV below the conduction-band bottom. It takes more than one electron at once (negative U), and there the charge 0 lies 0.60 eV higher by a hydrogen-like estimate.", "Counting from the valence-band top, the study from r²SCAN's energies, in HSE06's gap of 4.5 eV, has (+1/−1) at 4.25 eV. That puts (+1/−1) 0.21 eV below HSE06's conduction-band bottom.", "At a charge of +1, it has 1 O at 0.97 Å. At a charge of −1, it has 3 Zn at 1.72 Å and 1 Mg at 1.91 Å."]}, "run_times": {"this_property": ["Our DFT code, r²SCAN DFPT permittivity and Born charges with their ground state (4 atoms, 256 k-points, further k-points of its own for the field's response): 11 s on 4 vCPUs (AMD EPYC).", "Our DFT code, RPA@r²SCAN dielectric matrix at one q-point with its ground state (4 atoms, 16 k-points, 341 empty bands, 150 eV screening cutoff): 3 s on 4 vCPUs (AMD EPYC).", "Our DFT code, DD-RSH-CAM single point (4 atoms, 196 k-points): 8 s on 16 vCPUs (AMD EPYC).", "Our DFT code, DD-RSH-CAM's screened stand-in single point with band energies (4 atoms, 196 k-points, bands at 2 k-points): 15 s on 16 vCPUs (AMD EPYC).", "Our DFT code, r²SCAN single point (4 atoms, 256 k-points): 5 s on 4 vCPUs (AMD EPYC).", "Our DFT code, HSE06 single point with band energies (4 atoms, 196 k-points, bands at 2 k-points): 9 s on 16 vCPUs (AMD EPYC).", "Our DFT code, r²SCAN single point with band energies (4 atoms, 500 k-points, bands at 4 k-points): 3 s on 4 vCPUs (AMD EPYC).", "Our DFT code, r²SCAN DFPT Γ-point phonons, permittivity and Born charges with their ground state (4 atoms, 256 k-points, further k-points of its own for the field's response): 10 s on 4 vCPUs (AMD EPYC).", "pydefect, finite-size charge corrections, 18 runs: 2 to 4 s each on 4 vCPUs (Intel Xeon), summing to 43 s.", "Its runs, timed or not, include those on the perfect crystal, and the semilocal search for the defect's structures."]}}